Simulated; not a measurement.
{"fragment": "Ni(cyclo[CCHCHCHCH])Cp", "formula": "NiC10H9", "abbreviations": {"Cp": "cyclopentadienyl, C5H5"}, "face": "NiSi(111)", "about": "Part of a network of reactions for the thermal atomic layer deposition of NiSi on itself. The slab was cut from the crystal at rev-vdW-DF2's lattice (a = 5.156, b = 3.364, c = 5.600 Å), and is 8.2 Å thick, with its lowest 57% of atoms held and Ni and Si outermost. In rev-vdW-DF2 it had the lowest surface energy, by only 1 to 3%, of 39 endings of 9 low-index faces that aren't polar, each in its smallest cell, at chemical potentials midway between those of the film's equilibria with its two neighbouring solids. In rev-vdW-DF2's tests of this slab with Cl, CO and an adatom, a finer k-mesh than the energies' moved an energy of adsorption by up to 0.01 eV (0.8%), a wider cell (where the site was the same) by 0.009 eV (0.7%), and more held layers by 0.03 eV (2.3%), where the percentages are of those energies' mean size.", "method": "Plane-wave PAW DFT. rev-vdW-DF2 made the structures and vibrations, from starts that learned potentials proposed, and r²SCAN+rVV10, optB88-vdW and RPBE are single points on those structures. optB88-vdW is close kin to rev-vdW-DF2, so their agreement shows little, and RPBE has no dispersion, so it binds large fragments too weakly. A star marks what is adsorbed. Each fragment is alone in its cell on a clean face, where a film that grows is crowded and rough. Energies are electronic, with no zero-point energy unless they say so. The slab is Ni56Si64, with its lowest 68 atoms held, in a cell of 1.54 nm² by 25 Å, with a dipole correction. Its k-mesh is 2×2 shifted for structures and 3×3 shifted for energies, which are extrapolated from a Gaussian smearing of 0.2 eV. Each energy had a search for lower electronic states. rev-vdW-DF2's also tested for a magnet, and the other methods have spin only where it found one. Free molecules and solids were relaxed in rev-vdW-DF2 too, in cells and meshes of their own, and each method has one cutoff for them and the slab. Atoms count as bonded within 1.22 times the sum of their covalent radii plus 0.1 Å, and hollows of different stacking aren't told apart. Wavenumbers are with the slab held still, so by the reduced mass the stretch of a bond to one of its atoms is too low, by up to about half where that atom is much the lighter.", "search": "The learned potential PET-MAD relaxed 112 starts, which were made by docking it at random sites. It then tried 96 changes to the lowest. Another learned potential relaxed 144 more starts. DFT relaxed 2 of the proposed structures.", "known_errors": ["Against 9 binding energies of H, O and small molecules on Ru, Rh and Ir, derived from measurements, the mean absolute error was 0.33 eV (29% of the mean size) in rev-vdW-DF2, 0.49 (43%) in r²SCAN+rVV10, 0.33 (29%) in optB88-vdW and 0.29 (25%) in RPBE. In rev-vdW-DF2, all of them were too strong. RPBE's error is mostly that of NH₃ and two alkanes, which it binds too weakly or not at all. In rev-vdW-DF2, 7 differences between them of over 0.2 eV (0.61 on average) were 25% off, and 100% had the right sign. So rev-vdW-DF2 missed our pass mark (0.2 eV and 25%, with differences under 50% off and 85% right in sign). Trends between faces are barely tested. No measured case had a halogen, a precursor or a large ligand, or was on Mo or a compound.", "In all 26 whole reactions that were checked against tabulated enthalpies (of metal halides, carbonyls and RuO₄), all four methods put the way from the gaseous precursor to the film too far uphill, by a mean 1.6 to 1.9 eV a molecule (47% to 57% of the mean size). Their spread doesn't show this error, and how it's shared among the steps is unknown.", "A random 75 early fragments were searched again, about three times as hard and from another seed. In rev-vdW-DF2 that found a state over 0.1 eV lower (3% of a mean formation energy) in 6 of them, by at most 0.8 eV. The larger ones among them had had about 50 to 65 starts on PET-MAD, where later ones have 112."], "first_starts_that_became_something_else_on_PET-MAD": {"Ni(Cp)* + cyclo[CCHCHCHCH]*": 3}, "formation_energy_eV": {"reaction": "Ni(solid) + 10 CH4(g) → Ni(cyclo[CCHCHCHCH])(Cp)* + 15.5 H2(g)", "rev-vdW-DF2": 9.81, "r²SCAN+rVV10": 11.07, "optB88-vdW": 9.71, "RPBE": 12.62, "range": "2.91 eV, 27% of their mean size (1.36 eV without RPBE)", "signs": "agree"}, "in_rev-vdW-DF2": {"bonded": "Ni to 3 Si; C to 1 Si (×3)", "bonds_to_the_slab_Å": {"Ni1–Si(s)": [2.23, 2.33, 2.34], "C6–Si(s)": [1.97], "C12–Si(s)": [1.96], "C19–Si(s)": [1.99]}, "own_bonds_Å": {"C2–C4": 1.36, "C4–C6": 1.5, "Ni1–C8": 2.24, "C6–C8": 1.51, "Ni1–C10": 2.12, "C2–C10": 1.46, "C8–C10": 1.4, "Ni1–C12": 2.17, "C12–C13": 1.4, "C13–C15": 1.43, "C15–C17": 1.37, "C12–C19": 1.52, "C17–C19": 1.47}, "bader_charge_e": -1.81, "bader_charges_e": {"Ni1": -0.06, "C2": -0.03, "C4": -0.05, "C6": -0.57, "C8": -0.11, "C10": -0.12, "C12": -0.66, "C13": -0.03, "C15": -0.03, "C17": -0.04, "C19": -0.54}, "work_function_eV": {"clean": 4.92, "with_it": 4.19}, "largest_move_of_a_slab_atom_Å": 0.28, "poses_and_their_eV_above_it_on_the_structures_mesh": [["Ni to 3 Si; C to 1 Si (×3)", 0.0], ["Ni to 1 Ni and 3 Si; C to 1 Si (×3)", 0.22]], "structure_Å": "Ni1 0.00 0.00 1.03; C2 0.32 -2.20 3.14; H3 1.26 -2.28 3.69; C4 -0.38 -3.23 2.61; H5 -0.10 -4.28 2.62; C6 -1.60 -2.72 1.90; H7 -2.55 -3.10 2.35; C8 -1.52 -1.22 2.12; H9 -2.42 -0.60 2.08; C10 -0.38 -0.94 2.89; H11 -0.23 -0.04 3.49; C12 1.98 0.69 1.59; C13 2.14 1.73 2.51; H14 1.49 2.60 2.57; C15 3.35 1.57 3.26; H16 3.72 2.27 4.01; C17 3.97 0.42 2.85; H18 4.90 0.01 3.24; C19 3.18 -0.22 1.78; H20 2.92 -1.27 2.01; Si(s) -1.73 0.23 -0.54; Si(s) 1.48 1.32 -0.20; Si(s) 0.93 -1.44 -0.40; Si(s) -1.63 -3.43 0.07; Si(s) 4.06 -0.47 0.02"}, "run_times": ["a search for a fragment's poses with the learned potential PET-MAD (140 atoms): 1,748 s on 16 vCPUs (AMD EPYC).", "relaxations with a learned potential, and not DFT (140 atoms): 25 s on one shared H100.", "rev-vdW-DF2 relaxation of a slab, 3 runs (120 to 140 atoms): 55 to 573 s each on 16 vCPUs (AMD EPYC).", "rev-vdW-DF2 single point on a slab, with a search for lower electronic states, 3 runs (120 to 140 atoms): 33 to 640 s each on 16 vCPUs (AMD EPYC).", "r²SCAN+rVV10 single point on a slab, with a search for lower electronic states, 2 runs (120 to 140 atoms): 370 to 428 s each on 16 vCPUs (AMD EPYC).", "optB88-vdW single point on a slab, with a search for lower electronic states, 2 runs (120 to 140 atoms): 94 to 115 s each on 16 vCPUs (AMD EPYC).", "RPBE single point on a slab, with a search for lower electronic states, 2 runs (120 to 140 atoms): 73 to 93 s each on 16 vCPUs (AMD EPYC).", "rev-vdW-DF2 force constants of an adsorbate by finite differences in the DFT code, 4 runs (140 atoms): 1,009 to 1,303 s each on 16 vCPUs (AMD EPYC, Intel Xeon)."]}